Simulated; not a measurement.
{"formula": "W3Co3C", "space_group": "Fd-3m", "property": "electric field gradients and quadrupole couplings", "method": {"name": "r²SCAN", "program": "dft", "known_error": "In our tests on 74 crystals, none a known magnet or with a U, 83 quadrupole couplings lay typically 10% from the measured ones, but small ones can be far off, and in four salts with nearly degenerate d orbitals Fe's Mössbauer splittings were mostly 1.6 to 3 times too large."}, "notes": ["The gradients are for atoms at rest. Vzz is the tensor's principal value of largest size. A coupling is the size of eQVzz/h, for the isotope's tabulated quadrupole moment Q (Stone, IAEA, INDC(NDS)-0833, 2021). A site's number counts its element's sites in the structure's order.", "Spin–orbit coupling is left out, which can move the gradients at and beside W. In our tests it moved some heavy elements' by next to nothing, and Bi's in Bi₂Se₃ by over half.", "We haven't compared a gradient at W with measurement, so the known error doesn't cover it.", "The gradients are those of the magnetic state, whose order, uneven filling of the orbitals or slight distortion can give a site a gradient or an asymmetry that the structure's symmetry forbids. Where it makes a site's atoms differ, the largest is given. An NQR line leaves out the hyperfine field of that order, which would split it.", "The remaining notes are on the crystal's structure and ground state.", "r²SCAN puts the magnetic metals Cr, Fe and Co too low in energy beside many of their compounds, so one that has been made can seem unstable, most of all where that element is among its competing phases.", "r²SCAN can give a metal moments that are too large, or that the real one lacks, and can choose the wrong order."], "caution": "Some of these results are doubtful; see the notes after them.", "structure": {"origin_choice": 2, "cell": {"a": 11.032}, "sites": [["W", "48f", 0.4244, 0.125, 0.125], ["Co", "16c", 0, 0, 0], ["Co", "32e", 0.2052, 0.2052, 0.2052], ["C", "16d", 0.5, 0.5, 0.5]], "relaxed_in": "r²SCAN", "starting_structure": "a calculated one from the Materials Project"}, "values": {"sites": {"W": {"Vzz_1e21_V_per_m2": 19.5, "asymmetry": 0.91}, "Co1": {"Vzz_1e21_V_per_m2": -2.19, "asymmetry": 0.0, "Vzz_axis": "along ⟨111⟩", "isotope": "59Co", "quadrupole_coupling_size_MHz": 22.2, "highest_NQR_line_MHz": 4.76}, "Co2": {"Vzz_1e21_V_per_m2": 0.12, "asymmetry": 0.0, "Vzz_axis": "along ⟨111⟩", "isotope": "59Co", "quadrupole_coupling_size_MHz": 1.27, "highest_NQR_line_MHz": 0.271}, "C": {"Vzz_1e21_V_per_m2": -0.13, "asymmetry": 0.0}}}, "ground_state": {"method": "r²SCAN", "program": "dft", "energy_above_hull_meV_per_atom": 95, "magnetic_order": "ferromagnetic"}, "notes_on_the_results": {"notes": ["By Löwdin's projections, Co1's d orbitals hold 7.69 electrons, and dxy + dx²−y² − (dxz + dyz)/2 − dz² is −0.06, with z along the axis of Vzz; Co2's d orbitals hold 7.73 electrons, and dxy + dx²−y² − (dxz + dyz)/2 − dz² is −0.03, with z along the axis of Vzz. These counts move charge from anions to cations, so they compare only between sites with like neighbours, and to about 0.03 electron. A positive imbalance makes Vzz more positive, but uneven p orbitals, which aren't counted, often outweigh it.", "At W and C, a coarser mesh of k-points may change the gradient by up to a quarter, or by 0.04 × 10²¹ V/m² where it is small.", "Where the asymmetry is near 1, Vzz's sign and axis say little."]}, "run_times": {"this_property": ["r²SCAN single point with electric field gradients, 2 runs (28 atoms, spin-polarised): 41 s (7×7×7 k-mesh) and 43 s (6×6×6 k-mesh) on 16 vCPUs (AMD EPYC).", "r²SCAN single point (28 atoms, 7×7×7 k-mesh, spin-polarised): 51 s on 16 vCPUs (AMD EPYC).", "Together these used 36 vCPU-minutes."]}}